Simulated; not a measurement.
{"property": "how strain changes a hop's barrier", "host": "zinc-blende AlAs", "formula": "AlAs", "defect": "an interstitial Au", "symbol": "Au_i", "method": "Plane-wave PAW DFT, in a supercell of 256 sites with one k-point away from Γ, Gaussian smearing of 0.01 eV and no symmetry, at 0 K and without vibrations, dispersion or spin–orbit coupling. The starts are the lowest form and the highest saddle of the lowest path for long-range travel that a search with elastic bands had found in r²SCAN, without strain and with an older build. r²SCAN relaxed the atoms to 0.005 eV/Å without strain, and to 0.01 at each strain of the series. The saddle, to twice those forces, came from a minimum-mode search that tested its curvature and order once but not its ends, and was mostly followed by relaxations across that mode and our own Newton steps along it. HSE06 and PBEsol each moved the atoms again, without strain. Each method has its own lattice and elastic constants, and its cutoff's middle is 450 eV in r²SCAN, 390 eV in HSE06 and 390 eV in PBEsol. Each relaxed cell was searched for lower electronic states. A strained one starts from the unstrained structure and magnetic order, so another form may come lower under strain. Dipoles come from the stress less the perfect supercell's, averaged over the defect's own symmetry. Charged formation energies have Kumagai and Oba's correction, with r²SCAN's static permittivity and its slope in the strain. Their dipoles take the band edge's own slope, in place of the program's estimated offset. A barrier is a plain difference of energies.", "known_error": "This kind missed its check against measurements. The main methods missed five measured migration volumes, all small, by 93% of their mean size on average. Only one was in a host with a gap, germanium, where r²SCAN has the right sign but over twice the size. No saddle's anisotropy was checked. A migration volume can depend on the supercell's size, mostly in oxides and Ge. In r²SCAN a larger supercell changed 13 of 77 migration volumes by over 10% and 0.5 Å³, with a median of 19% among those. Ten of them were among the 32 in oxides, and two among the five in Ge.", "definitions": "Strain and stress are positive in tension. The conventional cell's a lies along x and its b in the plane of x and y, and tensors are listed as xx, yy, zz, yz, xz and xy. The elastic dipole is minus the formation energy's slope in the strain, with the atoms' chemical potentials fixed. The relaxation volume is that energy's slope in the pressure, where 1 Å³ is 6.24 meV/GPa. It's the crystal's change of volume at a fixed number of sites. An atom's listed neighbours are only its nearest, and may leave out bonds that are over about a tenth longer. A charged defect's values depend on where its electrons go, and have the Fermi level tied to the valence band's top unless they name the conduction band. Where a strain splits either edge, dipoles and slopes take its mean. The barrier is the saddle's energy over the lowest form's, which needn't lie beside it, and leaves out the defect's formation. The migration dipole is the saddle's less the mean over the lowest form's orientations, and a positive migration volume means that pressure raises the barrier. Under biaxial strain the crystal is a film on the named plane with a free face, and under uniaxial stress a bar along the named direction with free sides, both by linear elasticity. Slopes are for the printed orientation under each equivalent plane or direction. The series takes at each sign the one that lowers the energy most, as if the defect could turn, and does so for the form and the saddle separately, so it gives the easiest copy of this hop, which needn't be enough for long-range travel. The barrier's slopes hold only while a strain splits the lowest form's orientations by less than kT.", "notes": ["This charge needn't be the stable one at a given Fermi level."], "host_crystal": {"space_group": "F-43m", "a_b_c_Å": {"r²SCAN": [5.679, 5.679, 5.679], "HSE06": [5.683, 5.683, 5.683], "PBEsol": [5.674, 5.674, 5.674]}, "volume_per_atom_Å3": {"r²SCAN": 22.89, "HSE06": 22.94, "PBEsol": 22.84}, "bulk_modulus_GPa": {"r²SCAN": 76, "HSE06": 76, "PBEsol": 72}, "elastic_constants_in_r²SCAN_GPa": {"C11": 116, "C12": 55, "C44": 58}, "band_gap_eV": {"r²SCAN": 1.81, "HSE06": 2.09, "PBEsol": 1.34}, "gap_under_pressure_meV_per_GPa": {"r²SCAN": -19.6, "HSE06": -21.4, "PBEsol": -23.3}}, "lowest_form": {"charge": -1, "net_spin_μB": 0, "structure_in_r²SCAN": {"point_group_within_0.04_Å": "-43m", "in_words": "One Au lies between the sites, with 4 Al at 2.48 to 2.49 Å and 6 As at 2.98 Å.", "nearest_atoms_Å": ["Au 0.00 0.00 0.00", "Al -1.43 1.44 1.43", "Al 1.44 -1.43 1.43", "Al -1.43 -1.43 -1.44", "Al 1.44 1.44 -1.44", "As -2.98 0.00 0.00", "As 0.00 -2.98 0.00", "As 2.98 0.00 0.00", "As 0.00 2.98 0.00", "As 0.00 0.00 2.98", "As 0.00 0.00 -2.98"]}, "Bader_charges_and_volumes_in_r²SCAN": "Au -1.31 e and 24.9 Å³; the perfect host's Al +2.11 e and 7.2 Å³; the perfect host's As -2.11 e and 38.6 Å³", "elastic_dipole_eV": {"r²SCAN": [9.8, 9.8, 9.8, 0.0, 0.0, 0.0], "HSE06": [9.5, 9.5, 9.5, 0.0, 0.0, 0.0], "PBEsol": [8.4, 8.4, 8.4, 0.0, 0.0, 0.0]}, "relaxation_volume_Å3": {"r²SCAN": 20.9, "HSE06": 20.2, "PBEsol": 18.7}, "relaxation_volume_with_the_Fermi_level_at_the_conduction_band_Å3": {"r²SCAN": 24.0, "HSE06": 23.6, "PBEsol": 22.4}}, "saddle": {"charge": -1, "net_spin_μB": 0, "structure_in_r²SCAN": {"point_group_within_0.04_Å": "3m", "in_words": "One Au lies between the sites, with 3 Al at 2.47 Å and 3 As at 2.70 Å. The host's other largest moves are As by 0.37 Å, As by 0.37 Å and As by 0.37 Å.", "nearest_atoms_Å": ["Au 0.00 0.00 0.00", "Al -2.40 -0.40 -0.40", "Al 0.40 2.40 -0.40", "Al 0.40 -0.40 2.40", "As -1.20 1.20 -2.10", "As -1.20 -2.10 1.20", "As 2.10 1.20 1.20"]}, "Bader_charges_and_volumes_in_r²SCAN": "Au -1.32 e and 26.6 Å³", "elastic_dipole_eV": {"r²SCAN": [9.4, 9.4, 9.4, -4.8, 4.8, 4.8], "HSE06": [9.3, 9.3, 9.3, -4.9, 4.9, 4.9], "PBEsol": [8.1, 8.1, 8.1, -4.5, 4.5, 4.5]}, "relaxation_volume_Å3": {"r²SCAN": 19.9, "HSE06": 19.8, "PBEsol": 18.0}, "relaxation_volume_with_the_Fermi_level_at_the_conduction_band_Å3": {"r²SCAN": 23.0, "HSE06": 23.2, "PBEsol": 21.7}}, "hop": {"largest_moves_between_its_ends": "Au by (1.4, -1.5, -1.6) Å", "barrier_eV": {"r²SCAN": 0.75, "HSE06": 0.75, "PBEsol": 0.68}, "migration_dipole_eV": {"r²SCAN": [-0.5, -0.5, -0.5, -4.8, 4.8, 4.8], "HSE06": [-0.2, -0.2, -0.2, -4.9, 4.9, 4.9], "PBEsol": [-0.3, -0.3, -0.3, -4.5, 4.5, 4.5]}, "migration_volume_Å3": {"r²SCAN": -1.0, "HSE06": -0.4, "PBEsol": -0.7}, "slopes_of_the_barrier": {"meV_per_%_of_biaxial_strain": {"(0 0 1), (0 1 0), (1 0 0)": {"r²SCAN": 5, "HSE06": 2, "PBEsol": 3}}, "meV_per_%_of_strain_under_uniaxial_stress": {"[1 1 0], [0 1 -1], [1 0 1]": {"r²SCAN": -47, "HSE06": -49, "PBEsol": -44}, "[1 -1 0], [1 0 -1], [0 1 1]": {"r²SCAN": 51, "HSE06": 51, "PBEsol": 47}}}, "classical_rates_with_an_assumed_prefactor_of_1e13_per_s": {"at_400_°C": {"log10_of_hops_per_s": {"r²SCAN": 7.4, "HSE06": 7.4, "PBEsol": 7.9}, "factor_at_1_GPa_of_pressure": {"r²SCAN": 1.1, "HSE06": 1.0, "PBEsol": 1.1}, "range_of_the_methods_in_decades": 0.5}}}, "agreement_of_the_methods": "Each of the defect's volumes and slopes has 3 methods. Of the 7 that aren't close to zero, they agree on every sign, and their range is a median 9% of the largest size.", "series_in_r²SCAN": {"hydrostatic_pressure": {"volume_change_%": [-1.5, 0.0, 1.5], "pressure_GPa": [1.17, 0.0, -1.1], "lowest_form": {"mean_distance_from_Au_to_its_4_nearest_Al_Å": [2.48, 2.486, 2.491]}, "saddle": {"mean_distance_from_Au_to_its_3_nearest_Al_Å": [2.457, 2.472, 2.487]}, "barrier_eV": [0.746, 0.753, 0.761]}, "biaxial_strain_on_(0 0 1)_unless_another_is_named": {"strain_%": [-2.0, -1.0, 0.0, 1.0, 2.0], "stress_GPa": [-2.55, -1.23, 0.0, 1.15, 2.24], "volume_change_per_unit_strain": 1.05, "lowest_form": {"mean_distance_from_Au_to_its_4_nearest_Al_Å": [2.478, 2.482, 2.486, 2.49, 2.495]}, "saddle": {"mean_distance_from_Au_to_its_3_nearest_Al_Å": [2.455, 2.462, 2.472, 2.483, 2.496]}, "barrier_eV": [0.722, 0.743, 0.753, 0.753, 0.744]}, "uniaxial_stress_along_[1 1 0]_unless_another_is_named": {"strain_%": [-1.0, 0.0, 1.0], "stress_GPa": [-1.2, 0.0, 1.15], "volume_change_per_unit_strain": 0.52, "lowest_form": {"mean_distance_from_Au_to_its_4_nearest_Al_Å": [2.484, 2.486, 2.488]}, "saddle": {"direction": ["[1 -1 0]", null, "[1 1 0]"], "mean_distance_from_Au_to_its_3_nearest_Al_Å": [2.47, 2.472, 2.481]}, "barrier_eV": [0.708, 0.753, 0.709]}}, "run_times": ["r²SCAN relaxation and search for lower states of the perfect supercell, in the DFT code (256 atoms): 180 s on 32 vCPUs (AMD EPYC).", "r²SCAN relaxation and search for lower states, in the DFT code (257 atoms): 591 s on 32 vCPUs (AMD EPYC 9755).", "r²SCAN relaxations and searches for lower states under strain of the perfect supercell, in the DFT code, 4 runs (256 atoms): 453 to 918 s each on 32 vCPUs (AMD EPYC).", "r²SCAN relaxations and searches for lower states under strain, in the DFT code (257 atoms): 3,594 s on 32 vCPUs (AMD EPYC 9755).", "r²SCAN saddle search and search for lower states, in the DFT code (257 atoms): 1,488 s on 32 vCPUs (Intel Xeon 6975P-C).", "r²SCAN saddle searches and searches for lower states under strain, in the DFT code (257 atoms): 4,059 s on 32 vCPUs (Intel Xeon 6975P-C).", "HSE06 relaxation and search for lower states of the perfect supercell, in the DFT code (256 atoms): 62 s on one H200.", "HSE06 relaxation and search for lower states, in the DFT code (257 atoms): 74 s on one H100.", "HSE06 saddle search and search for lower states, in the DFT code (257 atoms): 113 s on one H100.", "PBEsol relaxation and search for lower states of the perfect supercell, in the DFT code (256 atoms): 256 s on 16 vCPUs (AMD EPYC).", "PBEsol relaxation and search for lower states, in the DFT code (257 atoms): 408 s on 16 vCPUs (Intel Xeon 6975P-C).", "PBEsol saddle search and search for lower states, in the DFT code (257 atoms): 2,064 s on 16 vCPUs (Intel Xeon 6975P-C)."]}